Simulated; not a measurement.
{"formula": "TiMnNi2Ir2Al2", "space_group": "P-4m2", "property": "electric field gradients and quadrupole couplings", "method": {"name": "r²SCAN", "program": "our DFT code", "known_error": "These runs use our DFT code's usual PAW data, as the ground state did."}, "notes": ["The gradients are for atoms at rest. Vzz is the tensor's principal value of largest size. A coupling is the size of eQVzz/h, for the isotope's tabulated quadrupole moment Q (Stone, IAEA, INDC(NDS)-0833, 2021). A site's number counts its element's sites in the structure's order.", "Spin–orbit coupling is left out, which can move the gradients at and beside Ir. In our tests it moved some heavy elements' by next to nothing, and Bi's in Bi₂Se₃ by over half.", "The gradients are those of the magnetic state, whose order, uneven filling of the orbitals or slight distortion can give a site a gradient or an asymmetry that the structure's symmetry forbids. Where it makes a site's atoms differ, the largest is given. An NQR line leaves out the hyperfine field of that order, which would split it.", "The remaining notes are on the crystal's structure and ground state.", "r²SCAN can give a metal moments that are too large, or that the real one lacks, and can choose the wrong order."], "caution": "Some of these results are doubtful; see the notes after them.", "values": {"sites": {"Ti": {"Vzz_1e21_V_per_m2": 0.04, "asymmetry": 0.0, "isotope": "49Ti", "quadrupole_coupling_size_MHz": 0.26, "highest_NQR_line_MHz": 0.056}, "Mn": {"Vzz_1e21_V_per_m2": -0.23, "asymmetry": 0.0, "isotope": "55Mn", "quadrupole_coupling_size_MHz": 1.85, "highest_NQR_line_MHz": 0.555}, "Ni": {"Vzz_1e21_V_per_m2": -3.06, "asymmetry": 0.39, "isotope": "61Ni", "quadrupole_coupling_size_MHz": 12.0, "highest_NQR_line_MHz": 6.15}, "Ir": {"Vzz_1e21_V_per_m2": -7.28, "asymmetry": 0.34, "Vzz_axis": "at right angles to c", "isotope": "191Ir", "quadrupole_coupling_size_MHz": 144, "highest_NQR_line_MHz": 73.2}, "Al1": {"Vzz_1e21_V_per_m2": 0.6, "asymmetry": 0.0, "isotope": "27Al", "quadrupole_coupling_size_MHz": 2.12, "highest_NQR_line_MHz": 0.637}, "Al2": {"Vzz_1e21_V_per_m2": -0.18, "asymmetry": 0.0, "isotope": "27Al", "quadrupole_coupling_size_MHz": 0.625, "highest_NQR_line_MHz": 0.187}}}, "structure": {"cell": {"a": 4.075, "c": 6.388}, "sites": [["Ti", "1a", 0, 0, 0], ["Mn", "1c", 0.5, 0.5, 0.5], ["Ni", "2g", 0, 0.5, 0.2576], ["Ir", "2g", 0, 0.5, 0.7557], ["Al", "1b", 0.5, 0.5, 0], ["Al", "1d", 0, 0, 0.5]], "relaxed_in": "r²SCAN", "starting_structure": "a calculated one from the Open Quantum Materials Database"}, "ground_state": {"method": "r²SCAN", "program": "our DFT code", "energy_above_hull_meV_per_atom": 33, "magnetic_order": "ferromagnetic", "kind_of_order_is_decided_in_this_method": false}, "notes_on_the_results": {"notes": ["By Löwdin's projections in our DFT code, Ir's d orbitals hold 8.15 electrons, and dxy + dx²−y² − (dxz + dyz)/2 − dz² is −0.02, with z along the axis of Vzz. These counts move charge from anions to cations, so they compare only between sites with like neighbours, and to about 0.03 electron. A positive imbalance makes Vzz more positive, but uneven p orbitals, which aren't counted, often outweigh it.", "The gradient at Ir is less sure than the known error says.", "The gradient at Ni is less sure than the known error says. In our repeats of gradients over 0.3 × 10²¹ V/m² that passed our other checks, our DFT code's and VASP's sizes differed by over a quarter at 17 of 48 sites of Ni, against 4% of the sites of most other elements.", "At Ti, Mn, Ni, Al1 and Al2, a coarser mesh of k-points may change the gradient by up to a quarter, or by 0.04 × 10²¹ V/m² where it is small.", "The remaining notes are on the crystal's structure and ground state.", "The magnetic order is undecided, since the lowest states are too close to rank with confidence."]}, "run_times": {"this_property": ["Our DFT code, r²SCAN single point with electric field gradients (8 atoms, 3,528 k-points, spin-polarised): 3.0 min on 4 vCPUs (Intel Xeon).", "Our DFT code, r²SCAN single point with electric field gradients on a coarser k-mesh as a check (8 atoms, 1,694 k-points, spin-polarised): 68 s on 4 vCPUs (Intel Xeon).", "Our DFT code, r²SCAN single point (8 atoms, 800 k-points, spin-polarised): 90 s on 4 vCPUs (AMD EPYC).", "Together these used 22 vCPU-minutes."]}}